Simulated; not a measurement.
{"property": "core-level binding energies and their shifts (XPS)", "surface": "bare C54-TiSi₂(001)", "species": "CF2 (difluorocarbene), adsorbed whole. Its C is bonded to 2 Si and 2 Ti of the surface; 2 of its F are each bonded to 1 Ti of the surface.", "structure_from": "r²SCAN+rVV10 in our DFT code relaxed it, after a search with a learned potential. It's the lowest structure found in which the adsorbate stays whole, but the search also met a lower product of a reaction. In that functional it lies at -2.81 eV from the clean slab and the free adsorbate.", "series": ["Core levels after adsorption of CFx on bare C54-TiSi₂(001), changing the number of F", "Core levels after adsorption of CF2 on bare silicides and aluminides, changing the compound"], "slab": "The slab was cut from the bulk crystal, with 4 atomic layers. The lowest 2 are held at the bulk's places. Here its cell has 32 Ti, 64 Si, C and 2 F in all, on 1.57 nm², which makes 0.64 of the added species per nm². This four-layer slab takes a slight (2×1) distortion, which is calculated and not a measured one. The clean face is metastable, as a rearranged form of a slab of 96 atoms lies about 1.1 eV lower in r²SCAN+rVV10.", "definition": "A binding energy is the energy that takes one electron out of that atom's core shell, with the other electrons relaxed and the nuclei held, as in the main line of an X-ray photoelectron spectrum (XPS). It counts from the Fermi level. For a shift from a gas, the clean face's work function is added. A shift is this line less the other, so that a positive one is a higher binding energy. Its initial-state part is the change in the depth of the shell's Kohn–Sham level without a hole, and its final-state part is the rest, which is negative where the hole is better screened. Satellites, multiplets and vibrations are left out.", "method": "Plane-wave PAW DFT in VASP 6.6.1, in r²SCAN, RPBE and PBEsol, all on that one structure, with a cutoff of 450 eV, real-space projectors, Gaussian smearing of 0.15 eV, a Γ-centred 3×3 mesh, and the Coulomb kernel cut off across the vacuum. The PAW files are Ti_sv, Si_GW, C and F. Each energy is the difference of two self-consistent total energies, with and without the hole (ΔSCF). The hole is spherical and has no spin, and the rest of the core is frozen. The runs have no spin. The electron goes to the Fermi level. Our own classical correction, for a charge and its mirror image with the calculated dipole, takes out the repulsion of the hole's periodic images. Charges are Bader's, from critic2, and count the hole's own. They're only a rough guide to a shift, since a hole makes its atom's basin swell, and the border between two atoms of one element moves easily. So a species' gain of Bader electrons overstates what the hole draws from the slab, most of all where its atom is bonded to the surface. A bond here is a distance within about 0.4 Å of the sum of two covalent radii.", "scale": "The calculation gives only differences, so each functional is made to match one measured line of each element, which no shift depends on: F 1s at 694.31 eV in HF gas (as given by Beach, 1985); C 1s at 290.84 eV in CH4 gas (as given by Wang and Chong, 2025); Ti 2p3/2 at 453.8 eV from the Fermi level in titanium (as given by the X-Ray Data Booklet); Si 2p3/2 at 107.1 eV in SiH4 gas (our estimate from the 107.3 eV that Ozaki et al., 2016 give for Si 2p, which we take for the doublet's centre).", "known_errors": "Our lab check was on faces of metals, clean and with atoms or small molecules. r²SCAN missed 19 measured shifts of the substrate's own top atoms by 0.07 eV on average, or 20% of their mean size (RPBE by 0.06 eV and PBEsol by 0.06 eV), and by 0.1 at most, and had the right sign in 15 of the 15 of 0.2 eV or more. It missed 34 binding energies by 0.20 eV on average, or 0.05% (RPBE by 0.26 eV and PBEsol by 0.27 eV), and by 0.7 at most. In a change of those from one species or surface to another it missed by 0.29 eV, or 23% of the changes' mean size. That met our own marks. It had no case like this one, with such a species on this sort of substrate, so these values' errors may be larger. The scale of Ti is set in a metallic crystal, and carries over to other materials less well. On such scales r²SCAN's binding energies of gases were off from measurements by -0.1 to +0.1 eV for Sn, -1.2 to -0.3 eV for Ti, -1.1 to -0.3 eV for Cr, +0.3 to +0.4 eV for Fe and +0.2 to +0.9 eV for Co (at most 0.3%), and no other element was tested. A distance between such a line and another element's has that error too, and shifts between like compounds should be surer. On the molecules by which we chose the PAW files, r²SCAN's shifts differed on average from those of all-electron PySCF, whose whole core relaxes, by 0.03 eV for F (3%; 8 molecules; 0.01 eV in the final-state part alone), 0.05 eV for C (1%; 10 molecules; 0.03 eV in the final-state part alone), 0.09 eV for Ti (3%; 3 molecules; 0.10 eV in the final-state part alone) and 0.18 eV for Si (7%; 6 molecules; 0.11 eV in the final-state part alone). In tests on Al, Cu or Ru, a line moved by 0.02 eV on average and 0.07 at most with the holes twice as far apart, at the same coverage (6 holes, in PBEsol); by 0.01 eV on average and 0.02 at most with a finer k-mesh (6 holes, in PBEsol); by 0.04 eV on average and 0.14 at most with a cutoff of 600 eV and exact projectors (6 holes, in r²SCAN). At the top of a tall species the holes' distance moved one by 0.11 eV. No thicker slab of a metal was tested. No shift of a surface species from a free molecule was checked against measurements, and such a one also has the error of the face's vacuum level. The lines are for this coverage, and include the field of the species in the other cells. In three PBEsol tests outside metals, a quarter of the coverage moved a line by 0.14 to 0.37 eV, or 14 to 27% of the species' change to the vacuum level. A line also depends on its structure: bonds 0.02 Å shorter moved one molecule's Hf 4f by 0.22 eV.", "substrate": {"about": "Its own lines are of a hole in a supercell of 108 atoms of the bulk crystal, at the slab's calculated lattice. The scales' crystals have lattices of their own, so even a pure metal's line can differ a little from the one that sets its scale.", "binding_energy_eV": {"Ti 2p3/2": {"r²SCAN": 453.35, "RPBE": 453.39, "PBEsol": 453.36}, "Si 2p3/2": {"r²SCAN": 98.97, "RPBE": 99.08, "PBEsol": 99.16}}, "clean_face's_work_function_eV": {"r²SCAN": 3.76, "RPBE": 3.66, "PBEsol": 3.84}, "work_function_with_the_species_in_r²SCAN_eV": 3.89}, "lines": [{"line": "F 1s", "atom": "F1", "which_is": "F in CF2, bonded to C, and to Ti of the surface", "atoms_like_it_with_itself": 2, "bond_lengths_ang": {"C": [1.46], "surface Ti": [2.37]}, "height_over_the_clean_face's_outermost_heavy_atom_ang": 1.9, "binding_energy_eV": {"r²SCAN": 686.16, "RPBE": 686.03, "PBEsol": 686.13}, "shifts": [{"from": "free CF2's F bonded to C", "eV": {"r²SCAN": -5.56, "RPBE": -5.65, "PBEsol": -5.56}, "initial-state_part_in_r²SCAN_eV": -1.42, "final-state_part_in_r²SCAN_eV": -4.14}], "in_r²SCAN": {"bader_charge_without_and_with_the_hole_e": [-0.66, -0.01], "species'_gain_of_bader_electrons_with_the_hole": 0.67, "correction_for_the_hole's_images_already_included_eV": -0.01}}, {"line": "C 1s", "atom": "C2", "which_is": "C in CF2, bonded to 2 F, and to 2 Si and 2 Ti of the surface", "atoms_like_it_with_itself": 1, "bond_lengths_ang": {"F": [1.46, 1.46], "surface Si": [1.92, 1.92], "surface Ti": [2.72, 2.72]}, "height_over_the_clean_face's_outermost_heavy_atom_ang": 1.0, "binding_energy_eV": {"r²SCAN": 287.21, "RPBE": 287.06, "PBEsol": 287.22}, "shifts": [{"from": "free CF2's C bonded to 2 F", "eV": {"r²SCAN": -7.23, "RPBE": -7.15, "PBEsol": -7.05}, "initial-state_part_in_r²SCAN_eV": -1.67, "final-state_part_in_r²SCAN_eV": -5.56}], "in_r²SCAN": {"bader_charge_without_and_with_the_hole_e": [-0.36, -0.64], "species'_gain_of_bader_electrons_with_the_hole": 0.81, "correction_for_the_hole's_images_already_included_eV": 0.0}}, {"line": "Ti 2p3/2", "atom": "Ti3", "which_is": "surface Ti bonded to 7 Si, and to F and C of the species", "atoms_like_it_with_itself": 2, "bond_lengths_ang": {"Si": "2.54 to 2.82", "species F": [2.39], "species C": [2.72]}, "height_over_the_clean_face's_outermost_heavy_atom_ang": 0.0, "binding_energy_eV": {"r²SCAN": 453.87, "RPBE": 453.87, "PBEsol": 453.85}, "shifts": [{"from": "the substrate's own line", "eV": {"r²SCAN": 0.52, "RPBE": 0.48, "PBEsol": 0.49}, "initial-state_part_in_r²SCAN_eV": 0.94, "final-state_part_in_r²SCAN_eV": -0.42}], "in_r²SCAN": {"bader_charge_without_and_with_the_hole_e": [1.27, 0.87], "correction_for_the_hole's_images_already_included_eV": 0.0}}, {"line": "Si 2p3/2", "atom": "Si4", "which_is": "surface Si bonded to 2 Si and 3 Ti, and to C of the species", "atoms_like_it_with_itself": 2, "bond_lengths_ang": {"Si": [2.4, 2.5], "Ti": [2.59, 2.59, 2.68], "species C": [1.92]}, "height_over_the_clean_face's_outermost_heavy_atom_ang": -0.1, "binding_energy_eV": {"r²SCAN": 99.26, "RPBE": 99.33, "PBEsol": 99.42}, "shifts": [{"from": "the substrate's own line", "eV": {"r²SCAN": 0.29, "RPBE": 0.26, "PBEsol": 0.27}, "initial-state_part_in_r²SCAN_eV": 0.26, "final-state_part_in_r²SCAN_eV": 0.03}], "in_r²SCAN": {"bader_charge_without_and_with_the_hole_e": [0.1, -0.61], "correction_for_the_hole's_images_already_included_eV": 0.0}}], "agreement_of_the_functionals": {"shifts_whose_sign_they_agree_on": 4, "shifts_whose_sign_they_disagree_on": 0, "their_mean_span": "0.09 eV, or 3% of the shifts' mean size"}, "clean_face's_top_atoms'_binding_energies_in_r²SCAN_eV": ["Si bonded to 2 Si and 4 Ti, 0.1 Å deep: 99.04", "Ti bonded to 8 Si, 0.1 Å deep: 453.74", "Ti bonded to 10 Si, 2.2 Å deep: 453.35", "Ti bonded to 10 Si, 2.1 Å deep: 453.68", "Si bonded to 2 Si and 5 Ti, 2.2 Å deep: 99.11"], "structure": {"about": "In Å, with z along the outward normal. The atoms with lines are numbered, and the rest of the species and the slab's nearest atoms follow.", "cell_ang": [[12.547, 0.0, 0.0], [-1.763, 12.492, 0.0], [0.0, 0.0, 19.0]], "atoms": ["F1 0.00 0.00 0.00", "C2 0.02 1.15 -0.90", "Ti3 0.47 3.64 -1.91", "Si4 1.58 1.21 -2.02", "F 0.03 2.29 0.01", "Si -1.54 1.10 -2.02", "Ti -0.43 -1.33 -1.91", "Si 0.88 2.24 -4.07", "Si 3.17 3.14 -1.88", "Si -0.02 4.86 -4.08", "Ti 1.81 -0.40 -4.04", "Ti 4.04 0.40 -2.00", "Si 2.31 5.52 -1.93", "Si -0.42 6.21 -1.94", "Si -2.30 4.19 -2.00", "Si 3.58 1.74 -4.09", "Si 2.33 -1.88 -2.00", "Ti 2.72 4.29 -4.13", "Ti -1.78 2.71 -4.04", "Si -0.85 0.06 -4.07"]}, "run_times": ["the ground state of a slab in VASP, in PBEsol and then RPBE and then r²SCAN (99 atoms): 2,093 s on 16 vCPUs (AMD EPYC).", "a core hole of a slab in VASP, in PBEsol and then RPBE and then r²SCAN, 4 runs (99 atoms): 2,483 to 3,761 s each on 16 vCPUs (AMD EPYC, Intel Xeon)."]}